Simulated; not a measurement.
{"formula": "HfBr4", "space_group": "P2/c", "property": "band gap", "method": {"name": "HSE06, without phonons or spin–orbit coupling, but for the values that name the coupling", "program": "dft"}, "notes": ["HSE06's band edges were sought on its k-mesh, at points where the ground state's bands lie at or near their edges, and where its own levels pointed to a narrower gap. So a place that symmetry doesn't fix is usually taken from those bands, and is only rough.", "The change that spin–orbit coupling makes to the gap is from HSE06 made self-consistent with it.", "Coordinates of k are in the reciprocal axes of the conventional cell."], "structure": {"cell": {"a": 6.651, "b": 7.74, "c": 6.51, "beta": 108.68}, "sites": [["Hf", "2e", 0, 0.1603, 0.25], ["Br", "4g", 0.2326, 0.112, 0.995], ["Br", "4g", 0.2557, 0.3656, 0.4831]], "relaxed_in": "r²SCAN+rVV10", "starting_structure": "a calculated one from the Alexandria database"}, "values": {"band_gap_eV": 4.15, "gap_type": "indirect", "valence_top_at": "Γ", "conduction_bottom_at": "near k = (0.33, 0, −0.5)", "least_direct_gap_eV": 4.22, "least_direct_gap_at": "near k = (0.33, 0, −0.44)", "band_gap_with_spin_orbit_eV": 4.06, "least_direct_gap_with_spin_orbit_eV": 4.15}, "ground_state": {"method": "r²SCAN+rVV10", "program": "dft", "energy_above_hull_meV_per_atom": 0, "band_gap_eV": 3.43, "band_gap_with_spin_orbit_eV": 3.35, "magnetic_order": "none"}, "notes_on_the_results": {"on_the_method": {"known_error": "In our tests on ten ionic halides to which it gave 4 to 6 eV, HSE06 was 1.1 to 2.6 eV narrower than the measured band gap."}}, "run_times": {"this_property": ["HSE06 single point with band energies, 2 runs (10 atoms, 20 k-points): 9 s (bands at 2 k-points) and 13 s (bands at 12 k-points) on 16 vCPUs (AMD EPYC).", "HSE06+SOC single point with band energies (10 atoms, 20 k-points, bands at 2 k-points): 71 s on 16 vCPUs (AMD EPYC).", "Together these used 25 vCPU-minutes."]}}